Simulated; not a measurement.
{"material": "amorphous Si₆₂N₂₀C₁₈ at 2.272 g/cm³", "family": "covalent amorphous films", "design": {"base": "Si", "second": "N", "second_percent": 20, "third": "C", "third_percent": 18, "fourth": null, "fourth_percent": 0, "packing": 87}, "nominal_atomic_percent": {"C": 18.0, "N": 20.0, "Si": 62.0}, "method": "One cell of this glass, which learned potentials quenched from the melt and DFT then relaxed. One cell's values scatter about the glass's. Springs hindered gas molecules from forming while it was hot, and where there is Si they also hinder any O from bonding to C or H. The density is an input. So fast a quench leaves far more dangling bonds than a real film has, and the composition may really crystallise or unmix. VASP then calculated the cells in r²SCAN+rVV10 at one k-point, without spin. A cell counts as relaxed if no force is over 0.15 eV/Å. A learned potential proposes how the ions follow a strain or a field, and directions in which it slides are pinned. That can leave one cell's modulus a fifth too high. The moduli are Voigt's averages, an upper bound. Neighbours are counted within 0.4 Å of the sum of their covalent radii but not across four-membered rings, and their means are over the atoms other than hydrogen. The mean bond length averages each kind of bond's median, and leaves out bonds to hydrogen. The formation energy is from the elements' crystals and molecules, whose runs had their own cutoff and k-meshes, with no correction. The electrons' responses are plain r²SCAN's. The spectrum is of independent electrons on a finer mesh, with the empty bands raised by HSE06's shift. The index is at 633 nm, from ε∞ in a finite field, with that spectrum's dispersion. A defect's absorption can pull a cell's index below √ε∞.", "check_against_measurements": {"summary": "Against measurements on deposited films, at their measured densities, this method's mean error, and its root-mean-square error in a change, were: Young's modulus 15% high and 31% (9 cases, and 4 with no value); index 31% high and 76% (10 cases, and 7 with no value); dielectric constant κ 4% low and 23% (13 cases, and 1 with no value). Over amorphous materials of all sorts, they were 1% high and 2% for 50 bond lengths, and 1% high and 13% for 53 coordination numbers. The index did no better than predicting no change. No formation energy or thermal conductivity was compared.", "properties": {"Young's modulus": {"bar": "missed, with an error in a change of 31%, against a bar of 22% and 143% for predicting no change", "least_change_taken_as_resolved": "37%"}, "dielectric constant κ": {"bar": "missed, with an error in a change of 23%, against a bar of 15% and 40% for predicting no change", "least_change_taken_as_resolved": "27%"}, "mean bond length": {"bar": "missed, with an error in a change of 2.7% among films, against a bar of 2% and 22% for predicting no change", "least_change_taken_as_resolved": "4%"}, "mean coordination number": {"bar": "missed, with an error in a change of 13% (15% among films), against a bar of 10% and 69% for predicting no change", "least_change_taken_as_resolved": "17%"}}, "failed": {"refractive index": "an error in a change of 76%, against a bar of 3.5% and 18% for predicting no change"}}, "atoms_in_the_cell": {"C": 18, "N": 20, "Si": 62}, "density_g_per_cm3": 2.272, "youngs_modulus_gpa": 142.384, "mean_coordination": 3.64, "mean_bond_length_angstrom": 2.014, "formation_energy_ev_per_atom": -0.139, "pressure_gpa": -7.254, "bulk_modulus_gpa": 68.709, "shear_modulus_gpa": 61.658, "hse06_gap_between_levels_at_gamma_ev": 0.198, "failures": ["It gave no response to a field. Its ε∞ was very uneven or far too large, as a level in the gap can make it, and is left out."], "structure_from_the_learned_potential": {"cubic_cell_side_angstrom": 11.782, "positions_angstrom": {"C": [[11.366, 3.848, 5.858], [0.288, 6.355, 10.444], [6.861, 6.011, 9.471], [6.888, 8.424, 10.737], [2.412, 4.492, 10.038], [9.898, 8.646, 11.753], [9.49, 10.733, 8.84], [9.198, 0.145, 6.106], [8.56, 2.424, 11.303], [1.853, 1.575, 10.395], [9.238, 5.337, 11.211], [9.292, 5.122, 7.84], [11.754, 9.919, 6.628], [10.514, 2.002, 4.006], [8.052, 11.154, 11.291], [9.552, 2.064, 8.329], [0.271, 3.724, 8.436], [0.057, 6.809, 7.39]], "N": [[10.743, 0.731, 10.855], [8.417, 3.217, 5.878], [0.383, 1.637, 1.466], [7.231, 8.249, 7.65], [9.532, 0.704, 1.64], [9.504, 7.637, 9.357], [0.264, 0.472, 8.358], [2.284, 10.449, 8.898], [2.381, 7.999, 6.246], [11.608, 7.857, 4.472], [0.036, 9.148, 9.327], [11.534, 3.399, 11.186], [4.853, 4.142, 8.537], [5.191, 8.743, 5.544], [2.436, 5.217, 7.173], [2.494, 7.493, 9.083], [4.794, 6.692, 7.372], [2.715, 2.437, 7.789], [4.825, 9.161, 8.531], [10.061, 3.59, 1.693]], "Si": [[9.152, 0.709, 11.745], [10.469, 0.599, 9.113], [0.529, 8.124, 6.096], [10.424, 3.564, 7.634], [5.112, 11.419, 1.663], [0.467, 9.163, 3.406], [3.313, 9.151, 9.42], [3.134, 4.059, 8.306], [8.621, 8.331, 6.512], [10.373, 9.057, 1.847], [3.801, 1.008, 7.687], [3.125, 2.955, 10.912], [5.894, 9.764, 9.831], [3.486, 3.272, 1.428], [0.684, 10.495, 8.273], [4.487, 7.916, 2.224], [5.384, 1.946, 1.313], [10.57, 1.986, 2.193], [9.766, 10.4, 6.946], [5.329, 2.982, 9.849], [5.553, 8.279, 7.203], [9.927, 3.706, 11.753], [2.974, 0.103, 9.757], [10.131, 0.264, 4.588], [8.205, 2.649, 9.5], [1.217, 1.996, 8.623], [9.773, 3.548, 4.756], [7.97, 9.436, 0.132], [4.218, 10.546, 11.266], [6.09, 8.265, 4.011], [3.21, 11.654, 3.14], [2.363, 6.271, 10.643], [9.985, 6.85, 7.695], [8.464, 1.649, 6.83], [7.889, 4.855, 6.522], [5.862, 5.425, 7.992], [0.532, 4.469, 10.086], [3.064, 6.81, 7.335], [10.195, 9.303, 9.909], [10.168, 7.199, 3.482], [4.133, 6.253, 0.595], [6.905, 3.192, 0.092], [0.52, 10.978, 5.125], [0.686, 4.957, 7.05], [9.201, 11.052, 2.619], [3.454, 9.15, 5.344], [1.778, 1.882, 2.55], [2.782, 9.246, 3.092], [0.295, 1.722, 11.469], [7.781, 5.376, 0.751], [0.66, 7.537, 9.044], [8.047, 6.947, 4.739], [0.383, 2.358, 4.799], [8.365, 4.931, 9.507], [6.992, 9.974, 2.355], [10.251, 6.88, 10.99], [7.668, 11.209, 9.493], [9.427, 4.877, 2.737], [6.475, 1.3, 8.347], [2.969, 11.455, 5.562], [6.239, 6.671, 11.216], [7.663, 7.662, 9.242]]}}, "structure_relaxed_by_dft": {"cubic_cell_side_angstrom": 11.782, "positions_angstrom": {"C": [[11.344, 3.828, 5.861], [0.273, 6.345, 10.421], [6.836, 6.026, 9.465], [6.874, 8.438, 10.732], [2.407, 4.487, 10.039], [9.889, 8.63, 11.75], [9.475, 10.717, 8.823], [9.228, 0.153, 6.092], [8.526, 2.412, 11.309], [1.844, 1.558, 10.393], [9.215, 5.329, 11.184], [9.268, 5.102, 7.846], [11.76, 9.931, 6.615], [10.503, 2.004, 3.995], [8.054, 11.153, 11.275], [9.507, 2.048, 8.334], [0.264, 3.702, 8.429], [0.036, 6.797, 7.369]], "N": [[10.724, 0.734, 10.846], [8.414, 3.219, 5.865], [0.397, 1.641, 1.453], [7.235, 8.25, 7.632], [9.553, 0.693, 1.636], [9.488, 7.623, 9.347], [0.251, 0.47, 8.352], [2.28, 10.44, 8.907], [2.368, 7.993, 6.238], [11.612, 7.909, 4.441], [0.022, 9.143, 9.297], [11.516, 3.386, 11.171], [4.842, 4.142, 8.573], [5.176, 8.708, 5.537], [2.429, 5.208, 7.171], [2.472, 7.476, 9.056], [4.779, 6.697, 7.382], [2.728, 2.42, 7.804], [4.817, 9.154, 8.534], [10.058, 3.577, 1.676]], "Si": [[9.146, 0.702, 11.743], [10.448, 0.592, 9.105], [0.519, 8.133, 6.087], [10.4, 3.543, 7.635], [5.16, 11.57, 1.676], [0.508, 9.202, 3.372], [3.3, 9.134, 9.427], [3.114, 4.056, 8.32], [8.632, 8.337, 6.509], [10.391, 9.046, 1.822], [3.834, 1.006, 7.75], [3.088, 2.947, 10.934], [5.858, 9.789, 9.848], [3.587, 3.173, 1.411], [0.691, 10.495, 8.263], [4.606, 8.091, 2.069], [5.64, 2.093, 1.853], [10.583, 1.981, 2.189], [9.784, 10.399, 6.934], [5.348, 3.03, 9.902], [5.547, 8.278, 7.206], [9.907, 3.698, 11.732], [2.982, 0.076, 9.79], [10.142, 0.268, 4.572], [8.157, 2.637, 9.51], [1.209, 1.983, 8.63], [9.753, 3.538, 4.734], [7.965, 9.441, 0.128], [4.201, 10.528, 11.327], [6.109, 8.267, 4.015], [3.256, 11.668, 3.173], [2.353, 6.27, 10.63], [9.963, 6.827, 7.694], [8.447, 1.636, 6.818], [7.861, 4.84, 6.514], [5.836, 5.429, 7.997], [0.522, 4.456, 10.076], [3.049, 6.808, 7.332], [10.184, 9.301, 9.9], [10.194, 7.213, 3.468], [4.092, 6.262, 0.611], [6.885, 3.154, 0.176], [0.59, 11.031, 5.149], [0.677, 4.945, 7.047], [9.211, 11.043, 2.606], [3.447, 9.132, 5.331], [1.842, 1.839, 2.469], [2.831, 9.296, 3.063], [0.287, 1.711, 11.454], [7.766, 5.375, 0.73], [0.639, 7.527, 9.02], [8.066, 6.913, 4.754], [0.372, 2.336, 4.802], [8.323, 4.928, 9.506], [6.969, 9.994, 2.349], [10.237, 6.874, 10.962], [7.657, 11.194, 9.475], [9.453, 4.885, 2.7], [6.458, 1.277, 8.268], [3.037, 11.445, 5.598], [6.213, 6.69, 11.213], [7.639, 7.672, 9.237]]}}, "run_times": ["melt and quenches on learned NEPs in LAMMPS, and an anneal on PET-MAD-S 1.6, 6 runs (100 atoms): 2,154 to 5,286 s each on 4 vCPUs (AMD EPYC, Intel Xeon).", "r²SCAN+rVV10 relaxation in VASP, 6 runs (100 atoms): 452 to 1,567 s each on 16 vCPUs (AMD EPYC, Intel Xeon).", "r²SCAN response to a field in VASP, 3 runs (100 atoms): 627 to 3,657 s each on 16 vCPUs (AMD EPYC, Intel Xeon).", "r²SCAN response to a field in VASP (again, by damped steps, as the Born charges had missed their sum rule) (100 atoms): 4,435 s on 16 vCPUs (Intel Xeon).", "r²SCAN+rVV10 force constants in VASP, 3 runs (100 atoms): 554 to 964 s each on 16 vCPUs (AMD EPYC, Intel Xeon).", "r²SCAN+rVV10 elastic constants in VASP, 6 runs (100 atoms): 1,006 to 2,266 s each on 16 vCPUs (AMD EPYC, Intel Xeon).", "HSE06 levels in VASP, 4 runs (100 atoms): 106 to 142 s each on 16 vCPUs (AMD EPYC, Intel Xeon).", "r²SCAN optical spectrum in VASP, 4 runs (100 atoms): 408 to 663 s each on 16 vCPUs (AMD EPYC, Intel Xeon).", "r²SCAN response to a field in VASP, with no result: 91 s on 16 vCPUs (AMD EPYC)."]}